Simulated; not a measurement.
{"material": "amorphous SiO₂/largely crystalline HfO₂ with an oxide layer of 50% Ta and 50% V", "family": "dipole layers between amorphous silica and largely crystalline hafnia", "design": {"dopant": "Ta", "codopant": "V", "share": 50}, "added_cations_1e14_per_cm2": {"Ta": 3.63, "V": 3.63}, "method": "Learned potentials made this structure. NEP89 quenched the two films, and PET-MAD relaxed them, and then, with every mass set to 25 u, melted the middle of the stack at 5000 K, held it at 3200 K for 4.5 ps, cooled it to 1400 K in 9 ps and then to 100 K, and relaxed it. r²SCAN at 500 eV (PAW, Γ point, dipole correction) then relaxed it for up to 12 steps, towards 0.12 eV/Å. Atoms tagged 0 stayed where the potentials put them, and those tagged 2 moved as one body. The undoped stacks' and crystalline oxides' values were calculated beforehand in the DFT code, with the same PAW files. A threshold shift is the vacuum step of a blank, which is the same stack with a layer of HfO₂, less this stack's.", "check_against_measurements": "This method missed its check: for six elements, differences between mean shifts were 0.32 V off, where 0.25 was allowed and predicting no change gives 0.44. That supports a large change's direction, and not its size. The other quantities are unchecked. No measured shift was compared for V.", "limits": "There is no silicon channel, gate metal or fixed charge, and the layer was put at the interface by hand. The potentials have no explicit long-range electrostatics. PET-MAD's energies favour large dipoles more than r²SCAN's do, so it probably exaggerates differences between layers. The slab's free faces can set its gap. The melt's height is fixed by an assumed volume for each oxide, which the added thickness mostly repeats.", "note": "This is one small glass. Its step scatters from glass to glass by 0.6 to 1.2 V, depending on the layer, so only the mean of many is a prediction. A state's shares are as the DFT code divides it among the atoms, and another division would give other shares.", "zero_of_the_shifts": "The blank only adds HfO₂ to HfO₂, which should shift nothing, yet its vacuum step lies 0.26 ± 0.05 V from that of the stack with no layer, for an unknown cause. So the zero of these shifts is unsure by about that much, and those from the blank were mostly more negative than the measured ones.", "threshold_shift_of_all_cells_V": {"mean": -0.324, "standard_error": 0.056, "cells": 124, "mean_from_the_stack_with_no_layer": -0.07}, "r2SCAN": {"vacuum_step_hafnia_less_silica_eV": -1.073, "slab_gap_eV": 2.315, "highest_filled_state_shares": {"O": 0.95, "Si": 0.0, "Hf": 0.05, "Ta": 0.0, "V": 0.0}, "lowest_empty_state_shares": {"O": 0.25, "Si": 0.0, "Hf": 0.02, "Ta": 0.0, "V": 0.73}, "threshold_shift_V": 0.339, "largest_force_left_eV_per_angstrom": 0.078, "dopants": {"Ta": {"effective_coordination_number": 5.27, "oxygen_bond_angstrom": 1.947, "share_of_its_oxygens_on_Si": 0.27, "share_of_its_oxygens_on_Hf": 0.64}, "V": {"effective_coordination_number": 3.6, "oxygen_bond_angstrom": 1.718, "share_of_its_oxygens_on_Si": 0.07, "share_of_its_oxygens_on_Hf": 0.53}}, "Si_O_Si_bridges": 44, "oxygens_on_one_Si": 8, "O_O_bonds": 0}, "structure_from_the_learned_potentials": {"cell_angstrom": [10.5, 10.5, 30.0], "elements": "O O Si O O O O O O O Si O O O Si Si O O Si Si O O Si Si O O Si O Si Si O Si Si Si Si Si O Si Si O Si O Si O O O O O Si O O O O O O Si O O O O O O O Si O O Si O O O O O O Hf Hf Hf O O O Hf O O O O O Hf O O O Hf Hf Hf O O O Hf O O O O O Hf O O O O O O O Hf O O O O Hf O Hf O O Hf Hf O O O Hf O O O O O Hf O Hf Hf Hf Hf O Hf O O O Hf O Hf Ta Ta V O O O Ta O V O V O O O O O O V O O O O O O O O Ta O", "tags": "1010001011010010111101101000001110001111111110101111000010000010000101112211222121112211111212222121121221212212111112122111222222211112111222211111111111111111111111111111", "positions_angstrom": [[8.179, 9.138, 9.981], [10.096, 2.97, 6.174], [0.824, 9.136, 11.055], [10.276, 7.886, 8.297], [8.275, 9.634, 7.654], [0.673, 5.413, 7.416], [7.774, 3.6, 10.471], [6.567, 9.819, 5.509], [1.448, 6.3, 9.75], [1.111, 9.144, 16.631], [7.968, 6.648, 6.523], [9.192, 6.663, 13.131], [10.433, 0.871, 7.718], [6.603, 4.826, 8.515], [4.919, 0.903, 11.727], [10.237, 1.318, 6.164], [0.342, 3.359, 16.61], [0.213, 0.906, 15.786], [7.754, 0.164, 10.453], [1.879, 5.285, 10.914], [8.426, 7.992, 5.667], [4.073, 2.184, 11.206], [4.74, 6.101, 12.119], [3.906, 7.888, 8.073], [3.189, 5.667, 11.797], [9.047, 0.356, 5.539], [1.273, 0.52, 8.549], [5.052, 3.951, 6.693], [8.095, 9.594, 6.041], [8.754, 8.41, 8.606], [5.845, 5.408, 11.089], [3.754, 8.678, 11.104], [3.206, 2.577, 9.898], [2.573, 0.771, 6.01], [4.541, 2.48, 7.144], [5.128, 10.182, 6.174], [2.198, 8.376, 11.427], [10.0, 1.149, 12.02], [9.698, 6.453, 11.594], [9.434, 8.045, 15.708], [7.131, 5.053, 10.125], [3.902, 10.17, 11.65], [0.625, 4.728, 17.392], [2.383, 3.934, 10.179], [0.432, 5.342, 11.72], [2.347, 10.496, 7.445], [5.418, 4.385, 16.258], [4.578, 6.407, 7.924], [8.94, 2.714, 9.757], [10.109, 2.25, 10.804], [8.432, 6.041, 10.596], [8.192, 1.312, 9.367], [7.896, 7.128, 8.092], [5.435, 1.147, 6.856], [3.135, 2.264, 6.348], [9.962, 4.317, 7.136], [8.546, 0.454, 11.842], [4.354, 2.448, 8.751], [2.32, 7.533, 7.834], [6.473, 6.124, 6.166], [8.878, 5.3, 6.413], [1.109, 0.936, 5.329], [4.073, 8.549, 9.528], [0.96, 6.769, 8.309], [9.624, 3.639, 8.583], [4.681, 8.892, 7.059], [5.628, 5.337, 7.316], [1.996, 1.61, 9.457], [3.78, 10.468, 5.25], [10.226, 7.938, 11.16], [0.565, 10.416, 12.021], [0.878, 9.814, 9.575], [5.752, 5.631, 22.739], [7.007, 2.129, 24.321], [5.359, 9.596, 17.219], [5.737, 2.027, 20.485], [8.476, 5.633, 22.926], [5.753, 2.129, 22.739], [5.715, 0.38, 24.696], [5.439, 6.225, 15.606], [5.714, 7.386, 24.695], [4.424, 0.39, 21.12], [9.281, 2.049, 19.293], [7.584, 8.8, 19.975], [0.46, 3.881, 24.687], [9.592, 7.381, 23.214], [4.705, 9.584, 15.054], [2.211, 4.676, 17.861], [5.121, 8.265, 18.746], [3.236, 0.365, 19.239], [8.429, 10.476, 19.394], [7.009, 9.128, 24.321], [9.788, 0.214, 21.071], [3.228, 2.132, 22.935], [5.756, 9.126, 22.737], [9.59, 3.881, 23.213], [0.461, 0.38, 24.688], [4.651, 5.453, 19.005], [8.477, 9.13, 22.927], [3.426, 10.012, 17.373], [5.17, 1.227, 13.309], [4.34, 7.384, 23.225], [2.517, 5.92, 20.242], [8.157, 7.379, 24.744], [2.902, 3.881, 24.747], [1.706, 0.623, 20.592], [5.714, 3.883, 24.696], [1.693, 3.551, 20.406], [8.155, 3.881, 24.739], [1.752, 9.13, 24.321], [9.729, 3.966, 21.067], [0.46, 7.381, 24.688], [2.637, 8.886, 19.771], [6.996, 3.646, 20.86], [3.409, 7.184, 18.669], [4.488, 3.942, 21.072], [0.299, 2.077, 20.627], [0.503, 5.625, 22.731], [3.968, 7.011, 16.744], [1.754, 5.629, 24.319], [7.009, 5.631, 24.32], [10.282, 7.4, 21.053], [7.099, 0.624, 20.792], [5.394, 0.205, 18.942], [9.59, 0.382, 23.215], [3.225, 9.134, 22.935], [2.901, 0.382, 24.75], [3.226, 5.633, 22.933], [0.5, 2.129, 22.733], [8.156, 0.38, 24.742], [4.341, 0.382, 23.226], [1.614, 1.06, 18.019], [6.65, 2.976, 16.751], [0.768, 9.19, 20.586], [5.79, 9.218, 20.547], [4.342, 3.883, 23.224], [10.205, 9.411, 18.869], [0.556, 5.63, 20.539], [4.971, 7.349, 21.103], [0.502, 9.126, 22.733], [8.473, 2.13, 22.927], [1.754, 2.13, 24.319], [2.9, 7.381, 24.748], [5.923, 5.535, 20.653], [3.235, 4.129, 19.451], [9.85, 2.538, 15.158], [4.496, 0.691, 14.864], [8.133, 4.138, 17.464], [5.034, 5.908, 13.694], [2.827, 0.95, 15.198], [9.256, 6.118, 14.935], [9.763, 4.374, 14.515], [10.4, 7.891, 17.638], [7.519, 5.908, 15.316], [1.639, 0.234, 16.534], [0.187, 6.015, 16.446], [7.788, 9.933, 14.65], [4.78, 7.704, 11.86], [10.177, 1.96, 13.387], [7.696, 10.143, 17.376], [1.107, 7.134, 18.618], [7.984, 9.076, 15.956], [7.636, 5.679, 19.689], [6.718, 2.584, 18.717], [8.992, 7.342, 18.093], [3.921, 2.373, 19.14], [10.258, 4.784, 18.799], [5.445, 1.234, 16.235], [8.072, 2.282, 15.482], [6.509, 8.107, 16.17], [8.298, 3.905, 19.335], [6.196, 0.432, 10.841]]}, "structure_after_r2SCAN": {"cell_angstrom": [10.5, 10.5, 30.0], "elements": "O O Si O O O O O O O Si O O O Si Si O O Si Si O O Si Si O O Si O Si Si O Si Si Si Si Si O Si Si O Si O Si O O O O O Si O O O O O O Si O O O O O O O Si O O Si O O O O O O Hf Hf Hf O O O Hf O O O O O Hf O O O Hf Hf Hf O O O Hf O O O O O Hf O O O O O O O Hf O O O O Hf O Hf O O Hf Hf O O O Hf O O O O O Hf O Hf Hf Hf Hf O Hf O O O Hf O Hf Ta Ta V O O O Ta O V O V O O O O O O V O O O O O O O O Ta O", "tags": "1010001011010010111101101000001110001111111110101111000010000010000101112211222121112211111212222121121221212212111112122111222222211112111222211111111111111111111111111111", "positions_angstrom": [[8.187, 9.13, 9.981], [10.096, 2.97, 6.174], [0.819, 9.054, 11.0], [10.276, 7.886, 8.297], [8.275, 9.634, 7.654], [0.673, 5.413, 7.416], [7.771, 3.554, 10.457], [6.567, 9.819, 5.509], [1.467, 6.278, 9.735], [1.161, 8.795, 16.53], [7.968, 6.648, 6.523], [9.208, 6.49, 13.102], [10.433, 0.871, 7.718], [6.603, 4.826, 8.515], [4.919, 0.845, 11.717], [10.237, 1.318, 6.164], [0.458, 3.029, 16.492], [0.232, 0.555, 15.654], [7.739, 0.156, 10.431], [1.881, 5.237, 10.879], [8.426, 7.992, 5.667], [4.068, 2.131, 11.214], [4.734, 6.025, 12.083], [3.906, 7.888, 8.073], [3.176, 5.615, 11.778], [9.047, 0.356, 5.539], [1.273, 0.52, 8.549], [5.052, 3.951, 6.693], [8.095, 9.594, 6.041], [8.754, 8.41, 8.606], [5.838, 5.351, 11.054], [3.754, 8.622, 11.103], [3.219, 2.543, 9.902], [2.573, 0.771, 6.01], [4.541, 2.48, 7.144], [5.128, 10.182, 6.174], [2.198, 8.315, 11.391], [10.021, 1.077, 11.948], [9.697, 6.367, 11.56], [9.486, 7.75, 15.666], [7.132, 5.008, 10.11], [3.906, 10.108, 11.665], [0.708, 4.401, 17.279], [2.404, 3.906, 10.133], [0.43, 5.252, 11.66], [2.347, 10.496, 7.445], [5.491, 4.043, 16.116], [4.578, 6.407, 7.924], [8.94, 2.684, 9.732], [10.125, 2.194, 10.747], [8.432, 5.989, 10.558], [8.183, 1.289, 9.332], [7.896, 7.128, 8.092], [5.435, 1.147, 6.856], [3.135, 2.264, 6.348], [9.962, 4.317, 7.136], [8.526, 0.471, 11.816], [4.354, 2.448, 8.751], [2.32, 7.533, 7.834], [6.473, 6.124, 6.166], [8.878, 5.3, 6.413], [1.109, 0.936, 5.329], [4.088, 8.539, 9.528], [0.96, 6.769, 8.309], [9.624, 3.639, 8.583], [4.681, 8.892, 7.059], [5.628, 5.337, 7.316], [2.008, 1.573, 9.48], [3.78, 10.468, 5.25], [10.223, 7.852, 11.126], [0.53, 10.311, 11.97], [0.884, 9.779, 9.541], [5.814, 5.224, 22.606], [7.069, 1.722, 24.187], [5.372, 9.234, 17.091], [5.786, 1.636, 20.349], [8.538, 5.226, 22.792], [5.815, 1.723, 22.605], [5.777, -0.027, 24.562], [5.495, 5.914, 15.536], [5.776, 6.979, 24.562], [4.474, -0.001, 20.983], [9.344, 1.66, 19.162], [7.636, 8.425, 19.827], [0.522, 3.475, 24.554], [9.654, 6.974, 23.08], [4.777, 9.311, 14.897], [2.293, 4.364, 17.743], [5.158, 7.91, 18.627], [3.27, -0.008, 19.112], [8.484, 10.104, 19.269], [7.071, 8.721, 24.187], [9.838, -0.187, 20.938], [3.29, 1.725, 22.801], [5.818, 8.72, 22.604], [9.652, 3.474, 23.079], [0.523, -0.026, 24.554], [4.717, 5.066, 18.886], [8.539, 8.724, 22.793], [3.453, 9.671, 17.236], [5.214, 1.118, 13.297], [4.402, 6.977, 23.092], [2.579, 5.521, 20.15], [8.219, 6.973, 24.61], [2.964, 3.475, 24.614], [1.752, 0.224, 20.47], [5.776, 3.477, 24.562], [1.74, 3.157, 20.262], [8.217, 3.474, 24.606], [1.814, 8.723, 24.187], [9.779, 3.566, 20.928], [0.522, 6.974, 24.554], [2.697, 8.51, 19.653], [7.054, 3.25, 20.734], [3.468, 6.803, 18.59], [4.545, 3.545, 20.938], [0.357, 1.679, 20.497], [0.565, 5.218, 22.598], [4.018, 6.684, 16.659], [1.816, 5.222, 24.186], [7.071, 5.224, 24.187], [10.326, 7.003, 20.931], [7.147, 0.242, 20.652], [5.429, -0.172, 18.812], [9.652, -0.025, 23.081], [3.287, 8.727, 22.801], [2.963, -0.025, 24.616], [3.288, 5.226, 22.8], [0.562, 1.722, 22.599], [8.218, -0.027, 24.609], [4.403, -0.025, 23.093], [1.635, 0.709, 17.91], [6.714, 2.632, 16.623], [0.816, 8.787, 20.455], [5.845, 8.834, 20.414], [4.404, 3.477, 23.09], [10.257, 9.052, 18.74], [0.615, 5.241, 20.417], [5.021, 6.945, 20.955], [0.564, 8.72, 22.599], [8.535, 1.724, 22.793], [1.816, 1.724, 24.186], [2.962, 6.975, 24.615], [5.991, 5.139, 20.522], [3.292, 3.744, 19.33], [9.9, 2.233, 15.095], [4.533, 0.422, 14.79], [8.218, 3.756, 17.332], [5.053, 5.746, 13.632], [2.855, 0.633, 15.113], [9.303, 5.828, 14.869], [9.753, 4.086, 14.462], [10.445, 7.528, 17.546], [7.572, 5.614, 15.264], [1.666, -0.112, 16.419], [0.261, 5.696, 16.353], [7.815, 9.584, 14.523], [4.768, 7.63, 11.853], [10.323, 1.838, 13.311], [7.74, 9.821, 17.249], [1.152, 6.772, 18.551], [8.019, 8.756, 15.848], [7.706, 5.283, 19.569], [6.77, 2.213, 18.583], [9.039, 6.972, 18.001], [3.968, 1.989, 19.013], [10.326, 4.41, 18.674], [5.465, 0.916, 16.18], [8.119, 1.908, 15.358], [6.537, 7.788, 16.062], [8.355, 3.506, 19.21], [6.177, 0.401, 10.797]]}, "run_times": ["melt and quench of 2 cells with the learned potential PET-MAD, 64 runs (172 atoms): 1,992 to 7,139 s each on 4 vCPUs (AMD EPYC, Intel Xeon).", "r²SCAN relaxation, 128 runs (172 atoms): 123 to 1,000 s each on 16 vCPUs (AMD EPYC, Intel Xeon).", "HSE06 single point, 4 runs (172 atoms): 624 to 1,039 s each on 16 vCPUs (AMD EPYC, Intel Xeon)."]}